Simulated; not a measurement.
{"formula": "Ca2PdP3", "space_group": "Fmmm", "property": "optical response and colour of a metal", "method": {"name": "r²SCAN", "program": "dft", "known_error": "In our tests on 21 metals, its reflectance near 633 nm missed the measured one by 4 percentage points in the median, but by 19 to 28 in copper, TiN and AuAl₂, and in an earlier test by 38 in VN."}, "notes": ["The spectrum is that of independent particles, without local fields or spin–orbit coupling. The free electrons' damping isn't calculated, but taken as 0.1 eV. The transitions between bands are smeared by 0.1 eV, and their lifetimes, which would smooth peaks and dips, are left out.", "A reflectance is a flat surface's at normal incidence, and the colour is that of its mirror reflection in daylight. They and ε are means over polarisations. The film is free-standing and has that mean ε, and the sunlight is AM1.5G. The sphere is far smaller than the wavelength, and a value for a range is a mean over photon energy.", "The lowest plasmon is taken as the first energy at which ε₁ rises through zero with an ε₂ under 2, or under 5 if that zero is sharp. The strongest peak of energy loss can lie far higher. Over 8 eV ε₁ often grazes zero, so the plasmon can be many eV wide, and another zero could have counted. Its energy hasn't been tested against measurement."], "structure": {"cell": {"a": 8.266, "b": 8.778, "c": 13.16}, "sites": [["Ca", "8f", 0.25, 0.25, 0.25], ["Ca", "8g", 0.2453, 0, 0], ["Pd", "8i", 0, 0, 0.3244], ["P", "8i", 0, 0, 0.147], ["P", "16m", 0, 0.2276, 0.4171]], "relaxed_in": "r²SCAN", "starting_structure": "a calculated one from the Alexandria database"}, "values": {"unscreened_plasma_energy_of_free_electrons_eV": 3.4, "least_unscreened_plasma_energy_over_polarisations_eV": 1.71, "polarisation_of_plasmon_and_onset": "along b", "lowest_plasmon_eV": 14.67, "interband_onset_eV": null, "reflectance_percent": {"450 nm": 42, "550 nm": 38, "633 nm": 36, "650 nm": 37}, "permittivity_at_633_nm": {"ε1": 8.4, "ε2": 10}, "interband_ε2": {"0.5 eV": 6.4, "0.75 eV": 5.2, "1 eV": 15, "1.25 eV": 9.9, "1.5 eV": 8.8, "2 eV": 10, "3 eV": 14, "5 eV": 7.5}, "colour_CIELAB": {"L*": 68, "a*": 0, "b*": -5, "C*": 5}, "sunlight_absorbed_by_an_opaque_piece_percent": 59, "daylight_through_a_10_nm_film_percent": 36, "width_of_hyperbolic_range_eV": 0.53, "absorption_of_a_small_sphere_in_water_um2_per_um3": {"400 to 700 nm": 10, "700 to 1350 nm": 6.5}, "mean_interband_ε2_from_800_to_2500_nm": 9.1}, "ground_state": {"method": "r²SCAN", "program": "dft", "energy_above_hull_meV_per_atom": 115, "magnetic_order": "none"}, "notes_on_the_results": {"notes": ["The free electrons' plasma energy is 3.40 eV (1.7 along a, 5.3 along b and 1.8 along c). The plasmon is given for light polarised along b, where the crystal conducts best. That polarisation's ε₁ first rises through zero at 1.30 eV, but with an ε₂ of 11 that is too damped to count as a plasmon. The lowest zero that is sharp, or has little loss, is the plasmon at 14.67 eV.", "Up to 8 eV, the mean ε₂ of the transitions between bands has local peaks of 16 at 1.1 eV and 15 at 2.8 eV. For light polarised along b, the ε₂ of the transitions between bands is already over 1 at 0.3 eV, the lowest energy that is looked at, so no onset is given. A clear window, in which it stays under 1 just above the plasmon, is looked for only where the plasmon lies under 5 eV.", "At 633 nm, by axis, ε is 6.9 + 5.9i along a, 7.8 + 15i along b and 11 + 9.9i along c. Depending on the polarisation, it reflects 28% along a, 44% along b and 37% along c, a contrast of 16 points.", "Between 0.5 and 5 eV, a small sphere of it in water absorbs with its most prominent peak at 1.31 eV, where its cross-section for each volume is 8.2 μm² per μm³ and ε is 0.36 + 11i for the polarisation that absorbs most. By 5 eV that cross-section has risen further, to 58. The sphere's plasmon needs ε₁ near −3.5 and a small ε₂.", "From 0.47 eV to 1.00 eV the crystal is hyperbolic: ε₁ is negative for one polarisation and positive for another, and in both larger in size than ε₂. The loss matters least at 0.71 eV, where ε is 3.9 + 3.3i along a, −44 + 14i along b and 22 + 7.1i along c. Its lower end is set by the positive ε₁, and just beyond it ε is 8.5 + 9.0i along c. Its upper end is set by the negative ε₁, and just beyond it ε is −9.8 + 11i along b.", "The remaining notes are on the crystal's structure and ground state.", "Another structure of this formula, one built by analogy with a form of Ba₂PdP₃, in space group P2_1/c, lies 56 meV per atom below the crystal."]}, "run_times": {"this_property": ["r²SCAN single point with independent-particle optics (12 atoms, 245 k-points, 153 bands, k·p interpolation between the k-points): 3.1 min on 4 vCPUs (Intel Xeon)."]}}